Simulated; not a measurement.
{"formula": "Tl2TcBr4Cl2", "space_group": "C2/m", "property": "band gap", "method": {"name": "HSE06, without phonons or spin–orbit coupling", "program": "dft", "known_error": "In our one test on a magnet of a 4d or 5d metal HSE06's gap was about 2 eV wider than the measured one, and in 44 magnetic insulators of 3d metals it missed by 0.7 eV on average."}, "notes": ["Whether the gap is direct is judged in the zone of the magnetic cell, which is twice as large as the crystal's primitive cell and folds its bands.", "Spin–orbit coupling, which is left out, may change this gap.", "The remaining notes are on the crystal's structure and ground state.", "r²SCAN+rVV10 can choose the wrong magnetic order, or give one to a crystal that really has none."], "values": {"band_gap_eV": 2.45, "gap_type": "indirect", "least_direct_gap_eV": 2.52, "band_gap_with_spin_orbit_eV": null}, "structure": {"cell": {"a": 12.011, "b": 7.23, "c": 7.369, "beta": 127.24}, "sites": [["Tl", "4i", 0.2486, 0, 0.7276], ["Tc", "2a", 0, 0, 0], ["Br", "8j", 0.0231, 0.2449, 0.7823], ["Cl", "4i", 0.2435, 0, 0.2811]], "relaxed_in": "r²SCAN+rVV10", "starting_structure": "a calculated one from the Alexandria database"}, "ground_state": {"method": "r²SCAN+rVV10", "program": "dft", "energy_above_hull_meV_per_atom": 0, "band_gap_eV": 1.57, "band_gap_with_spin_orbit_eV": 1.54, "magnetic_order": "antiferromagnetic"}, "notes_on_the_results": {"notes": ["HSE06 with spin–orbit coupling isn't set up here for magnets. The change that the coupling makes in r²SCAN+rVV10 would leave a gap of 2.42 eV, but what it does to this partly filled shell there needn't hold in HSE06."]}, "run_times": {"this_property": ["HSE06 single point with band energies (18 atoms, 18 k-points, bands at 6 k-points, spin-polarised): 63 s on 16 vCPUs (Intel Xeon)."]}}